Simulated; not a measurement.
{"formula": "Sr6Cr2RuO12", "space_group": "P-1", "property": "magnetic ordering temperature, exchange couplings and magnons", "method": {"name": "r²SCAN linear response, with a classical Monte Carlo", "program": "The DFT code and UppASD 6.0.2", "known_error": "On insulators it came within a fifth of the measured ordering temperature for 10 of 16 in our first test, but within a quarter for only 3 of 11 in a second, where it gave 0.5 to 5 times the measured one."}, "notes": ["These values belong to the calculated collinear order, which may well not be the real one, and another order would have others.", "The spins are turned slightly, with all the electrons free to relax, and the energy is mapped on E = −Σ J e·e over pairs of unit vectors, so a positive J favours parallel spins.", "The response is on a k-mesh of 120 points, with 222 empty bands and a smearing of 0.05 eV.", "The response leaves out the U with which the crystal was relaxed.", "The model leaves out anisotropy, which can hold a collinear order against a small gain.", "The Curie–Weiss temperature is much rougher than an ordering temperature, and can have the wrong sign where couplings compete.", "A coupling's neighbours are the number of such pairs that an atom of its first site has, on average.", "For Cr, Mn, Fe and Ni, r²SCAN's couplings are about 1.1 to 1.7 times too strong (judging by Alaei et al., arXiv:2504.15764). Classical spins order too low, which partly hides that in the temperature.", "An element's sites are numbered as they come in the structure.", "The remaining notes are on the crystal's structure and ground state.", "r²SCAN+U can choose the wrong magnetic order, or give one to a crystal that really has none.", "With a U, an order of the d orbitals can distort a crystal far more than it really does."], "caution": "Some of these results are doubtful; see the notes after them.", "values": {"curie_temperature_K": null, "mean_field_temperature_K": null, "curie_weiss_temperature_K": -388, "model_keeps_the_order": false, "magnon_bandwidth_meV": null, "mean_spins_with_what_they_induce_μB": {"Cr": 2.35, "Ru": 2.69}, "chief_couplings": [{"pair": "Cr–Cr", "distance_Å": 3.75, "neighbours": 1, "spins": "parallel", "J_meV": 24.0}, {"pair": "Cr–Cr", "distance_Å": 3.88, "neighbours": 1, "spins": "parallel", "J_meV": -18.6}, {"pair": "Cr–Cr", "distance_Å": 5.44, "neighbours": 2, "spins": "parallel", "J_meV": -2.2}, {"pair": "Cr–Ru", "distance_Å": 3.85, "neighbours": 1, "spins": "opposed", "J_meV": -33.0}, {"pair": "Cr–Ru", "distance_Å": 3.88, "neighbours": 1, "spins": "opposed", "J_meV": -44.0}, {"pair": "Cr–Ru", "distance_Å": 6.84, "neighbours": 2, "spins": "opposed", "J_meV": -0.21}, {"pair": "Cr–Ru", "distance_Å": 7.6, "neighbours": 1, "spins": "opposed", "J_meV": 2.2}]}, "structure": {"cell": {"a": 5.44, "b": 6.847, "c": 8.564, "alpha": 112.11, "beta": 107.66, "gamma": 90.34}, "sites": [["Sr", "2i", 0.1168, 0.7134, 0.2432], ["Sr", "2i", 0.2139, 0.2904, 0.4359], ["Sr", "2i", 0.4521, 0.7078, 0.9033], ["Cr", "2i", 0.3363, 0.9993, 0.6634], ["Ru", "1a", 0, 0, 0], ["O", "1b", 0, 0, 0.5], ["O", "1f", 0.5, 0, 0.5], ["O", "2i", 0.0522, 0.3176, 0.1057], ["O", "2i", 0.1731, 0.0003, 0.8347], ["O", "2i", 0.28, 0.6843, 0.5631], ["O", "2i", 0.328, 0.0004, 0.1685], ["O", "2i", 0.3859, 0.316, 0.7736]], "relaxed_in": "r²SCAN+U (U = 1 eV on Cr)", "starting_structure": "a guess, made by putting other elements into another crystal's structure, and relaxing or resizing it with learned potentials"}, "ground_state": {"method": "r²SCAN+U", "program": "dft", "energy_above_hull_meV_per_atom": 6, "magnetic_order": "ferrimagnetic", "kind_of_order_is_decided_in_this_method": false}, "notes_on_the_results": {"notes": ["In this calculation it is an insulator, with a gap of 0.11 eV. That is judged on a k-mesh, between whose points so narrow a gap may close. The moments on O4 (0.13 μB) and O6 (0.12 μB) count as induced, and not as spins.", "All of one atom's couplings add up to: Cr +80.3, Ru +152 meV. In such a sum each counts as positive where it favours this order. The model fades them out between 7 and 14 Å, and each sum is of the faded ones, though the chief couplings are given whole. In the model, parallel spins lie 100 meV per spin above this order, with the structure held.", "Cooled in UppASD, the model ends in a spiral or canted state, 0.93 meV per spin below this order. That gain is 1.8% of the cooled state's energy. In that state the Cr–Cr pairs at 3.75 Å that are parallel in this order have a mean cosine of +0.31, and the Cr–Cr pairs at 3.88 Å that are parallel in this order have a mean cosine of −0.16.", "In a classical Monte Carlo (UppASD) the cooled state orders at 79 K, against 428 K in mean field. Since that state isn't the collinear order that was calculated, neither of its temperatures is given as a value. Couplings from small turns may not hold so far from the calculated order, so they suggest only that turning some spins would lower it. In one direction its order has next to no stiffness, since its layers or chains are hardly coupled or since couplings cancel, and a lone layer or chain of such spins never quite orders. So the Monte Carlo's figure is only an estimate: the temperature at which the order spreads across the finite sample that was simulated, or across one of its layers. Whether and where the real crystal orders would depend on its anisotropy and on quantum fluctuations, which are left out. In a ferrimagnet the Curie–Weiss temperature describes only the susceptibility far above the transition, and says little about the transition itself.", "With the same couplings, quantum spins that all had one S would have mean-field and Curie–Weiss temperatures (S + 1)/S times as large as these classical ones. But the model's moments differ in size, and if the real spins do too, no such factor holds.", "The remaining notes are on the crystal's structure and ground state.", "The crystal's relaxation began in space group C2/m with 21 atoms in the primitive cell, and didn't keep that symmetry.", "The magnetic order is undecided, since the lowest states are too close to rank with confidence.", "The crystal has moments on Ru, which has no U, and in our tests on such compounds so narrow a gap in r²SCAN+U was typically a seventh of HSE06's.", "The ground state leaves out spin–orbit coupling, which is strong on Ru, and can change or remove the moments, and with them the order and any gap."]}, "run_times": {"this_property": ["r²SCAN single point (21 atoms, 60 k-points, spin-polarised, light settings): 57 s on 16 vCPUs (AMD EPYC).", "r²SCAN single point with exchange couplings (21 atoms, 120 k-points, spin-polarised): 14 min on 16 vCPUs (AMD EPYC).", "UppASD, classical Heisenberg Monte Carlo temperature scan with the model's ground state (3 spins and 189 couplings per cell, supercells of some thousands of spins): 78 s on 16 vCPUs (AMD EPYC).", "Together these used 4.4 vCPU-hours."]}}